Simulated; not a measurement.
{"formula": "CuV2F12", "space_group": "P-1", "property": "electronic permittivity and Born charges", "method": {"name": "HSE06 perturbation theory, with the ions held, on the structure from r²SCAN+rVV10, in its magnetic order", "program": "dft", "known_error": "In our tests of HSE06 on 15 magnetic insulators, beside four in which it gave no value or didn't finish, the electronic permittivity was typically 6% from the measured one, and no crystal's mean error was much over 10%, except in two compounds of Eu, whose values were 20 and 51% too high, but no tested crystal was made of layers or chains."}, "notes": ["The indices and the reflectance, at normal incidence, hold well below the gap and above the vibrations, and the polarisability is by Clausius and Mossotti's relation. A single permittivity is a mean over directions, and the single index and the reflectance follow from the mean electronic permittivity. The principal indices are listed lowest first, and the birefringence is their spread.", "Tensors have x along a and y in the plane of a and b, and a Born tensor is that of the atom at its site's listed position, with a row for each direction of the field. An element's sites are numbered in the structure's order.", "The structure's stability wasn't tested in HSE06.", "The remaining notes are on the crystal's structure and ground state.", "Without a U, the gap in r²SCAN+rVV10 of a compound with moments on an open d shell can be several times too narrow.", "r²SCAN+rVV10 can choose the wrong magnetic order, or give one to a crystal that really has none."], "caution": "Some of these results are doubtful; see the notes after them.", "values": {"electronic_permittivity": 2.66, "refractive_index": 1.63, "principal_refractive_indices": [1.607, 1.64, 1.643], "birefringence": 0.036, "reflectance_below_the_gap": 0.057, "electronic_polarisability_Å3_per_formula_unit": 15.2, "electronic_permittivity_tensor": [[2.68, 0.01, -0.03], [0.01, 2.7, 0.01], [-0.03, 0.01, 2.6]], "born_charges_e": [{"site": "Cu", "mean": 2.46, "tensor": [[2.36, 0.21, 0.18], [0.04, 2.82, 0.05], [-0.53, 0.03, 2.22]]}, {"site": "V", "mean": 5.01, "tensor": [[5.11, -0.05, -0.35], [0.14, 4.98, 0], [0.15, 0.06, 4.95]]}, {"site": "F1", "mean": -0.9, "tensor": [[-1.36, 0.66, -0.02], [0.61, -0.89, 0.01], [-0.13, 0.09, -0.44]]}, {"site": "F2", "mean": -1.18, "tensor": [[-1.14, -0.51, 0.71], [-0.49, -0.96, 0.6], [0.61, 0.53, -1.44]]}, {"site": "F3", "mean": -0.89, "tensor": [[-0.66, -0.44, -0.25], [-0.47, -1.2, -0.48], [-0.34, -0.6, -0.81]]}, {"site": "F4", "mean": -1.2, "tensor": [[-0.69, -0.28, -0.22], [-0.28, -1.75, -0.9], [-0.18, -0.81, -1.15]]}, {"site": "F5", "mean": -0.92, "tensor": [[-0.69, -0.25, 0.53], [-0.25, -0.62, 0.41], [0.55, 0.46, -1.45]]}, {"site": "F6", "mean": -1.17, "tensor": [[-1.76, 0.78, -0.5], [0.71, -0.97, 0.34], [-0.39, 0.26, -0.77]]}]}, "structure": {"cell": {"a": 4.825, "b": 5.131, "c": 8.432, "alpha": 75.56, "beta": 87.9, "gamma": 62.92}, "sites": [["Cu", "1a", 0, 0, 0], ["V", "2i", 0.2285, 0.5108, 0.7321], ["F", "2i", 0.1705, 0.2662, 0.2781], ["F", "2i", 0.1937, 0.2551, 0.9312], ["F", "2i", 0.2068, 0.2691, 0.6307], ["F", "2i", 0.2576, 0.7393, 0.8708], ["F", "2i", 0.2849, 0.741, 0.5632], ["F", "2i", 0.3601, 0.7124, 0.2124]], "relaxed_in": "r²SCAN+rVV10", "starting_structure": "a guess, made by putting other elements into another crystal's structure, and relaxing or resizing it with learned potentials"}, "ground_state": {"method": "r²SCAN+rVV10", "program": "dft", "energy_above_hull_meV_per_atom": 0, "magnetic_order": "ferromagnetic", "kind_of_order_is_decided_in_this_method": false}, "notes_on_the_results": {"notes": ["Light that passes straight through the layers has indices of 1.635 and 1.643, which differ by 0.008.", "Where the gap without exact exchange is narrow or closed, as it is here, HSE06's electronic permittivity can be far off.", "The remaining notes are on the crystal's structure and ground state.", "The magnetic order is undecided, since the lowest states are too close to rank with confidence."]}, "run_times": {"this_property": ["HSE06 single point (15 atoms, 60 k-points, spin-polarised): 49 s on 16 vCPUs (AMD EPYC).", "HSE06 DFPT permittivity and Born charges with their ground state (15 atoms, 60 k-points, further k-points of its own for the field's response, spin-polarised): 5.0 min on 32 vCPUs (AMD EPYC).", "Together these used 2.9 vCPU-hours."]}}